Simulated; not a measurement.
{"formula": "SrAgSeF", "space_group": "P4/nmm", "property": "band gap under pressure", "method": {"name": "r²SCAN, from cells of slightly less and more volume with the shape and atoms relaxed, at 0 K", "program": "dft", "known_error": "In our tests of r²SCAN on nine mostly stiff crystals without moments, the gap's dE/d ln V was on average 1.0 eV from the measured one and its dE/dP 7 meV per GPa, though a soft crystal's error per GPa can be many times that."}, "notes": ["The remaining notes are on the crystal's structure and ground state.", "r²SCAN puts Cu's and Ag's filled d levels too high, so such a compound's gap is typically 0.6 to 1.1 eV too narrow, and can close."], "values": {"gap_slope_with_pressure_meV_per_GPa": 44.3, "gap_slope_with_log_volume_eV": -2.58, "least_direct_gap_slope_with_log_volume_eV": -2.58, "hydrostatic_bulk_modulus_GPa": 58.2}, "structure": {"origin_choice": 2, "cell": {"a": 4.159, "c": 9.329}, "sites": [["Ag", "2a", 0.75, 0.25, 0], ["Sr", "2c", 0.25, 0.25, 0.3523], ["Se", "2c", 0.25, 0.25, 0.8025], ["F", "2b", 0.75, 0.25, 0.5]], "relaxed_in": "r²SCAN", "starting_structure": "a calculated one, made by putting other elements into a structure from the Materials Project or the Crystallography Open Database and relaxing it with the learned potential PET-OMat"}, "ground_state": {"method": "r²SCAN", "program": "dft", "energy_above_hull_meV_per_atom": 0, "band_gap_eV": 1.55, "magnetic_order": "none"}, "notes_on_the_results": {"notes": ["With 2% less and more volume (steps of 0.02 in ln V), and the shape and atoms relaxed, the pressure changes by +1.22 and −1.11 GPa, which is a bulk modulus of 58.2 GPa. Each 1% of volume changes a by 0.25% and c by 0.50%.", "The r²SCAN gap changes by +51 meV when squeezed and by −52 meV when stretched, so dE/d ln V is −2.58 eV and dE/dP is 44.3 meV per GPa.", "The gap stays direct, so the least direct gap has nearly the same slope."]}, "run_times": {"this_property": ["r²SCAN relaxation in a fixed cell, 7 runs (8 atoms, 256 k-points): from 11 s (1 step) to 25 s (3 steps) on 4 vCPUs (AMD EPYC), summing to 1.8 min.", "r²SCAN single point with band energies, 3 runs (8 atoms, 64 k-points): from 8 s (bands at 24 k-points) to 11 s (bands at 30 k-points) on 4 vCPUs (AMD EPYC), summing to 27 s.", "Together these used 9.1 vCPU-minutes."]}}